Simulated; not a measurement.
{"formula": "InAsTe3", "space_group": "P2_1/m", "property": "electric field gradients and quadrupole couplings", "method": {"name": "r²SCAN+rVV10", "program": "dft", "known_error": "These runs use's own PAW data, which differ from the ground state's."}, "notes": ["The gradients are for atoms at rest. Vzz is the tensor's principal value of largest size. A coupling is the size of eQVzz/h, for the isotope's tabulated quadrupole moment Q (Stone, IAEA, INDC(NDS)-0833, 2021). A site's number counts its element's sites in the structure's order.", "Spin–orbit coupling is left out, which can move the gradients at and beside In and Te. In our tests it moved some heavy elements' by next to nothing, and Bi's in Bi₂Se₃ by over half."], "caution": "Some of these results are doubtful; see the notes after them.", "structure": {"cell": {"a": 7.062, "b": 4.164, "c": 10.231, "beta": 90.56}, "sites": [["In", "2e", 0.0865, 0.25, 0.3244], ["As", "2e", 0.4043, 0.25, 0.702], ["Te", "2e", 0.0835, 0.25, 0.8426], ["Te", "2e", 0.4331, 0.25, 0.1567], ["Te", "2e", 0.7457, 0.25, 0.4979]], "relaxed_in": "r²SCAN+rVV10", "starting_structure": "a calculated one from the Alexandria database"}, "values": {"sites": {"In": {"Vzz_1e21_V_per_m2": 1.45, "asymmetry": 0.01, "isotope": "115In", "quadrupole_coupling_size_MHz": 27.1, "highest_NQR_line_MHz": 4.52}, "As": {"Vzz_1e21_V_per_m2": 3.2, "asymmetry": 0.95, "Vzz_axis": "along b", "isotope": "75As", "quadrupole_coupling_size_MHz": 24.0, "highest_NQR_line_MHz": 13.7}, "Te1": {"Vzz_1e21_V_per_m2": 35.3, "asymmetry": 0.12}, "Te2": {"Vzz_1e21_V_per_m2": -31.3, "asymmetry": 0.65}, "Te3": {"Vzz_1e21_V_per_m2": -11.8, "asymmetry": 0.24}}}, "ground_state": {"method": "r²SCAN+rVV10", "program": "dft", "energy_above_hull_meV_per_atom": 25, "magnetic_order": "none"}, "notes_on_the_results": {"notes": ["By Löwdin's projections in the DFT code, As's p orbital along the axis of Vzz holds 0.98 electrons, and the two across it 1.01 each on average. These counts move charge from anions to cations, so they compare only between sites with like neighbours, and to about 0.03 electron. In our tests an imbalance of under 0.2 electron followed the gradient poorly.", "At In, Te1, Te2 and Te3, a coarser mesh of k-points may change the gradient by up to a quarter, or by 0.04 × 10²¹ V/m² where it is small.", "Where the asymmetry is near 1, Vzz's sign and axis say little.", "The remaining notes are on the crystal's structure and ground state.", "The ground state's bands, in r²SCAN+rVV10, touch or overlap only slightly, and that functional can close a real gap."]}, "run_times": {"this_property": ["r²SCAN+rVV10 single point with electric field gradients (10 atoms, 1,280 k-points): 53 s on 16 vCPUs (Intel Xeon).", "r²SCAN+rVV10 single point with electric field gradients on a coarser k-mesh as a check (10 atoms, 630 k-points): 1.8 min on 4 vCPUs (Intel Xeon).", "r²SCAN+rVV10 single point (10 atoms, 126 k-points): 27 s on 4 vCPUs (AMD EPYC).", "Together these used 23 vCPU-minutes."]}}